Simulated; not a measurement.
{"series": "Exchange of hydroxide, oxide or water for H₃PO₄, to give W(VI) with n × phosphate, at a net charge of −2", "what_changes": "the number of ligands, n", "about": "These values are gathered from the members' own records, and the series may have further members that aren't given here. A pair of members is compared in the methods that have both. The methods disagree on it if two put it in opposite orders, each by more than any stated margin, and it's otherwise too close to tell if one is within that margin. Signs are counted likewise. A percentage is null where the mean size is within the margin. Agreement between methods doesn't show that they're right.", "quantities": [{"quantity": "log₁₀ K of exchange, with 12 outer waters", "methods_and_checks": ["Single points in def2-TZVPD and SMD water, with any CCSD(T) in a local approximation (DLPNO) and near its basis limit, on B3LYP-D4's structures and vibrations of the lowest forms that a learned potential proposed, at 25 °C. Any CCSD(T) has ωB97M-V's outer waters. All methods share their arrangements, which scatter by about 6 kJ/mol a solute, so small differences between members may be chance. We found too few measured constants of this sort to check it. As a rough guide, this is the check of our binding constants. Against 553 binding constants that were measured, or follow from measured constants, ωB97M-V's values with 12 outer waters were 2.5 powers of ten off on average (50% of their mean size), with a mean error of +1.8.", "The local approximation can err more for a metal's oxo ions than for other species. On seven such reactions it was within 0.04 eV of canonical CCSD(T) for four, and off by 1.0, 2.2 and 2.3 powers of ten for the rest, the last being for HMnO₄'s pKa with no outer waters, which it puts at −2.0 against the canonical −4.3 (about 50% off)."], "members": [{"member": "n = 1", "note": "[WO₄]²⁻ + H₃PO₄ + H₂O ⇌ [WO₂(HPO₄)(OH)₂(H₂O)]²⁻.", "ωB97M-V": 6.8, "PBE0-D3(BJ)": 1.6, "r²SCAN-D4": 3.7, "CCSD(T)": 5.0}, {"member": "n = 2", "note": "[WO₂(HPO₄)(OH)₂(H₂O)]²⁻ + H₃PO₄ ⇌ [WO₂(HPO₄)(H₂PO₄)(OH)(H₂O)]²⁻ + H₂O.", "ωB97M-V": 3.0, "PBE0-D3(BJ)": 2.8, "r²SCAN-D4": 1.6, "CCSD(T)": 3.7}], "agreement": {"margin": 0.5, "all methods": {"on_each_member's_sign": {"agree": 2, "disagree": 0}, "on_each_pair's_order": {"agree": 0, "disagree": 1}}, "PBE0-D3(BJ) against ωB97M-V": {"on_each_member's_sign": {"agree": 2, "disagree": 0}, "on_each_pair's_order": {"agree": 0, "disagree": 1}, "mean_difference": -2.7, "mean_absolute_difference_as_percent_of_the_mean_size": 55.1, "mean_absolute_difference_in_changes_between_members_as_percent_of_their_mean_size": 131.6}, "r²SCAN-D4 against ωB97M-V": {"on_each_member's_sign": {"agree": 2, "disagree": 0}, "on_each_pair's_order": {"agree": 1, "disagree": 0}, "mean_difference": -2.25, "mean_absolute_difference_as_percent_of_the_mean_size": 45.9, "mean_absolute_difference_in_changes_between_members_as_percent_of_their_mean_size": 44.7}, "CCSD(T) against ωB97M-V": {"on_each_member's_sign": {"agree": 2, "disagree": 0}, "on_each_pair's_order": {"agree": 1, "disagree": 0}, "mean_difference": -0.55, "mean_absolute_difference_as_percent_of_the_mean_size": 25.5, "mean_absolute_difference_in_changes_between_members_as_percent_of_their_mean_size": 65.8}}}, {"quantity": "log₁₀ K of exchange, with no outer waters", "methods_and_checks": ["Single points in def2-TZVPD and SMD water, with any CCSD(T) in a local approximation (DLPNO) and near its basis limit, on B3LYP-D4's structures and vibrations of the lowest forms that a learned potential proposed, at 25 °C. Each species' form was chosen by ωB97M-V, allowing for outer waters, and so needn't be its lowest without them, or in another method. We found too few measured constants of this sort to check it. As a rough guide, this is the check of our binding constants. Against 553 binding constants that were measured, or follow from measured constants, ωB97M-V's values with no outer waters were 9.3 powers of ten off on average (185% of their mean size), with a mean error of +9.3.", "The local approximation can err more for a metal's oxo ions than for other species. On seven such reactions it was within 0.04 eV of canonical CCSD(T) for four, and off by 1.0, 2.2 and 2.3 powers of ten for the rest, the last being for HMnO₄'s pKa with no outer waters, which it puts at −2.0 against the canonical −4.3 (about 50% off)."], "members": [{"member": "n = 1", "note": "[WO₄]²⁻ + H₃PO₄ + H₂O ⇌ [WO₂(HPO₄)(OH)₂(H₂O)]²⁻.", "ωB97M-V": 9.4, "PBE0-D3(BJ)": 8.1, "r²SCAN-D4": 10.0, "LC-ωPBE-D3(BJ)": 9.6, "CCSD(T)": 7.6}, {"member": "n = 2", "note": "[WO₂(HPO₄)(OH)₂(H₂O)]²⁻ + H₃PO₄ ⇌ [WO₂(HPO₄)(H₂PO₄)(OH)(H₂O)]²⁻ + H₂O.", "ωB97M-V": 9.3, "PBE0-D3(BJ)": 10.1, "r²SCAN-D4": 9.8, "LC-ωPBE-D3(BJ)": 10.2, "CCSD(T)": 10.0}], "agreement": {"margin": 0.5, "all methods": {"on_each_member's_sign": {"agree": 2, "disagree": 0}, "on_each_pair's_order": {"agree": 0, "disagree": 0, "too_close_to_tell": 1}}, "PBE0-D3(BJ) against ωB97M-V": {"on_each_member's_sign": {"agree": 2, "disagree": 0}, "on_each_pair's_order": {"agree": 0, "disagree": 0, "too_close_to_tell": 1}, "mean_difference": -0.25, "mean_absolute_difference_as_percent_of_the_mean_size": 11.2, "mean_absolute_difference_in_changes_between_members_as_percent_of_their_mean_size": null}, "r²SCAN-D4 against ωB97M-V": {"on_each_member's_sign": {"agree": 2, "disagree": 0}, "on_each_pair's_order": {"agree": 0, "disagree": 0, "too_close_to_tell": 1}, "mean_difference": 0.55, "mean_absolute_difference_as_percent_of_the_mean_size": 5.9, "mean_absolute_difference_in_changes_between_members_as_percent_of_their_mean_size": null}, "LC-ωPBE-D3(BJ) against ωB97M-V": {"on_each_member's_sign": {"agree": 2, "disagree": 0}, "on_each_pair's_order": {"agree": 0, "disagree": 0, "too_close_to_tell": 1}, "mean_difference": 0.55, "mean_absolute_difference_as_percent_of_the_mean_size": 5.9, "mean_absolute_difference_in_changes_between_members_as_percent_of_their_mean_size": null}, "CCSD(T) against ωB97M-V": {"on_each_member's_sign": {"agree": 2, "disagree": 0}, "on_each_pair's_order": {"agree": 0, "disagree": 0, "too_close_to_tell": 1}, "mean_difference": -0.55, "mean_absolute_difference_as_percent_of_the_mean_size": 13.4, "mean_absolute_difference_in_changes_between_members_as_percent_of_their_mean_size": null}}}, {"quantity": "the product's shortest bond from the centre to that ligand, in Å", "methods_and_checks": ["B3LYP-D4 in C-PCM water, with no outer waters. Each species' form was chosen by ωB97M-V, allowing for outer waters, and so needn't be its lowest without them, or in another method."], "members": [{"member": "n = 1", "note": "In [WO₂(HPO₄)(OH)₂(H₂O)]²⁻.", "B3LYP-D4": 2.115}, {"member": "n = 2", "note": "In [WO₂(HPO₄)(H₂PO₄)(OH)(H₂O)]²⁻.", "B3LYP-D4": 1.99}]}]}